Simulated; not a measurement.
{"formula": "MgGa4Sn", "space_group": "P-1", "property": "Bader charges", "method": {"name": "r²SCAN, with Bader's analysis of the density", "program": "our DFT code", "known_error": "In our tests on over 100 crystals, our DFT code's and VASP's mean charges of an element differed by 0.01 e in the median, and by about 0.3 e at most, in perchlorates, where our DFT code's match a calculation with all the electrons."}, "notes": ["Sites are numbered by element in the order of the structure's list, and are given only where an element's atoms differ by 0.05 e or more.", "A Bader charge is not an oxidation state: in a salt it's usually smaller, and in an alloy it also counts how the atoms share the space.", "Our own script averages the atoms' charges, and gives any maximum of the density on a bond between two like atoms of a non-metal or metalloid to those atoms.", "Electrons between the atoms, as in an electride, count as an atom's unless the density has a maximum there.", "The values leave out spin–orbit coupling.", "The remaining notes are on the crystal's structure and ground state.", "r²SCAN puts grey tin, the reference for Sn, about 0.1 eV per atom too far below white tin, the metal (against the real difference in Mehl et al., arXiv:2010.07168). So a metal's formation energy can be about 0.1 eV too high for each Sn atom, as our fit to measured intermetallics also finds, with a wide scatter. That changes its energy above the hull only where elemental Sn is a competing phase."], "caution": "The crystal's structure or ground state is in some doubt; see the notes after the results.", "values": {"mean_charges_e": {"Mg": 1.54, "Ga": -0.37, "Sn": -0.05}, "charges_of_unlike_sites_e": {"Ga1": -0.33, "Ga2": -0.25, "Ga3": -0.17, "Ga4": -0.74}, "mean_basin_volumes_Å3": {"Mg": 7.2, "Ga": 22.7, "Sn": 28.6}}, "structure": {"cell": {"a": 5.095, "b": 7.177, "c": 8.391, "alpha": 122.97, "beta": 89.58, "gamma": 99.27}, "sites": [["Mg", "2i", 0.1108, 0.4396, 0.1596], ["Ga", "2i", 0.1579, 0.7567, 0.5593], ["Ga", "2i", 0.2351, -0.0194, 0.9247], ["Ga", "2i", 0.352, 0.4561, 0.6096], ["Ga", "2i", 0.412, 0.6615, 0.987], ["Sn", "2i", 0.2689, 0.9689, 0.3577]], "relaxed_in": "r²SCAN", "starting_structure": "a calculated one from the Alexandria database"}, "ground_state": {"method": "r²SCAN", "program": "our DFT code", "energy_above_hull_meV_per_atom": 113, "magnetic_order": "none"}, "notes_on_the_results": {"notes": ["The remaining notes are on the crystal's structure and ground state.", "The crystal's relaxation moved far from the starting structure.", "Started from a learned potential's guess instead, DFT relaxes the crystal into another form, with space group P-1 and 20.21 Å³ per atom, which is 5 meV per atom lower, and which the energy above the hull doesn't count."]}, "run_times": {"this_property": ["Our DFT code, r²SCAN single point with Bader charges (12 atoms, 360 k-points): 22 s on 16 vCPUs (AMD EPYC)."]}}